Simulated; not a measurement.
{"subject": "Diffusion of Os along the coincidence interface of Mo(110) with Ti-terminated TiN(111)", "series": ["Solutes and the host's own atoms diffusing along the coincidence interface of Mo(110) with Ti-terminated TiN(111), in which the moving element changes", "Diffusion of Os along interfaces of Mo (bcc), in which the liner or cap changes"], "method": "Plane-wave PAW r²SCAN, at a cutoff of 540 eV, with no spin–orbit coupling, zero-point energy, tunnelling or entropy. The periodic cell has 175 sites and one defect, 7.7 Å from its images. Its size is fixed, as are the atoms at its second interface, 13.5 Å away through the Mo and 9.6 Å on the other side. The perfect crystal's cell has 128 sites, and meshes that are about as dense. A learned potential proposed the defect's forms and the hops between them, some of several atoms at once, from 4.5 Å into the Mo, where heights are negative, to 1.0 Å beyond the interface. The guest wasn't tried on the sites of the TiN or inside that, where it may lie lower. An optimiser of ours then relaxed on r²SCAN's forces the forms that might be lowest, and the forms and saddles of the lowest routes, aiming at 0.03 eV/Å, on 4 k-points and with a Gaussian smearing of 0.25 eV. Those runs had no spin. For some lesser hop it found only a path that stays under the route's top, and no saddle. Hops in which atoms pass from site to site in a ring round the cell were left out. Each relaxed hop was traced from end to end, in steps that move no atom by more than about 1 Å, so a short one may have no points but its ends and its top. No frequencies were calculated. Each energy is a single point on 24 k-points, with a search for lower electronic states, extrapolated from a smearing of 0.15 eV. There the program solves a few k-points and interpolates to the rest, and the search's trials take a coarser mesh. The other methods are such single points on r²SCAN's deciding structures, on 24 k-points, scaled to their own volume of Mo: PBEsol (480 eV, lengths × 0.9932) and RPBE (480 eV, lengths × 1.008). Lengths, charges and moments are r²SCAN's. A route is a chain of hops that carries Os on without end, at least partly along the named direction, and its migration barrier is its highest point over that defect's lowest form. A guest and its vacancy or extra atom travel together, within about half the cell's width, so routes on which they part are left out. Each activation energy counts from the lowest state in its own cell, so where the interface binds the mover it can have a higher one than the crystal and still carry more. An activation energy adds the cost of forming that defect from the lowest state of Os in the same cell, with the host's atoms taken from or given to the perfect crystal.", "known_errors": "In random cases without a gap, a second search, twice as hard and on another potential, changed the easiest direction's value by 0.03 eV on average (2% of the mean value), and by over 0.1 eV in 4 of 32, and the other direction's by 0.02 eV on average (1% of the mean value), and by over 0.1 eV in 3 of 32. In tests, mostly of metals' grain boundaries, a new search in a cell of about twice the area changed the easiest direction's value by 0.15 eV on average (8% of the mean value), and by over 0.1 eV in 7 of 12, and the other direction's by 0.13 eV on average (6% of the mean value), and by over 0.1 eV in 3 of 11. One ordered boundary or interface at 0 K isn't a real one, which is more disordered and has many routes.", "lab_check": "This sort missed its lab check, of activation energies along wires' interfaces. Differences between liners or caps were off by 0.39 eV, or 128% of their measured size. Real liners and caps are often amorphous, and ours are crystals.", "clean_interface": {"method": "r²SCAN", "surface_cells_of_wire_and_partner": [14, 13], "angle_between_their_shortest_lattice_vectors_deg": 0.8, "wire_strain_percent": 0, "partner_principal_strains_percent": [0.2, -2.7], "wire_thickness_A": 13.5, "partner_thickness_A": 9.7, "wire_atoms_in_a_full_layer": 14, "wire_atoms_added_at_the_interface": 0, "wires_outer_layers": [{"atoms": 14, "spacing_from_the_partners_first_layer_A": 2.35}], "pairs_across_the_interface": {"Mo-N": {"shortest_A": 3.59}, "Mo-Ti": {"shortest_A": 2.71, "within_3.77_A": {"pairs_per_nm2": 51.9, "mean_A": 3.07}}}, "work_of_separation_J_m2": 5.09, "work_of_parting_one_layer_within_the_wire_J_m2": 6.05, "found_by": "learned potentials' searches over translations and the number of the wire's atoms, with the lowest forms relaxed in r²SCAN. The orientation and termination were chosen, and the interface was kept sharp."}, "doubts": ["Some of these results are doubtful; see the notes after them."], "in_the_perfect_crystal": [{"defect": "Os on a site", "searched": {"PET-MAD": {"starts": 5, "forms": 1}, "r²SCAN": {"forms": 1}}, "forms": [{"form": "A", "Os": {"neighbours_A": {"Mo": [2.74, 2.74, 2.74, 2.74, 2.74, 2.74, 2.74, 2.74, 3.13, 3.13, 3.13, 3.13, 3.13, 3.13]}, "next_atom_beyond_those_A": 4.45, "Voronoi_volume_A3": 15.7, "from_the_nearest_Mo_site_A": 0.0, "Bader_charge_e": -1.23}, "over_the_lowest_form_eV": {"r²SCAN": 0.0}}], "lowest_form_over_the_lowest_state_of_Os_here_eV": {"r²SCAN": 0.0, "PBEsol": 0.0, "RPBE": 0.0}}, {"defect": "Os in place of Mo, with one Mo vacancy", "searched": {"PET-MAD": {"starts": 25, "forms": 6, "paths": 15}, "r²SCAN": {"forms": 2, "paths": 2}}, "forms": [{"form": "A", "Os": {"neighbours_A": {"Mo": [2.69, 2.71, 2.71, 2.71, 2.73, 2.73, 2.73, 3.12, 3.12, 3.12, 3.13, 3.13, 3.13]}, "next_atom_beyond_those_A": 4.44, "Voronoi_volume_A3": 16.9, "from_the_nearest_Mo_site_A": 0.01, "Bader_charge_e": -1.16}, "emptiest_Mo_site_before_it_was_emptied": {"neighbours_A": {"Mo": [2.73, 2.73, 2.73, 2.73, 2.73, 2.73, 2.73, 2.73, 3.15, 3.15, 3.15, 3.15, 3.15, 3.15]}, "next_atom_beyond_those_A": 4.46, "Voronoi_volume_A3": 15.6}, "nearest_atom_to_that_site_now_A": 2.69, "Os_to_that_A": 2.74, "over_the_lowest_form_eV": {"r²SCAN": 0.0}}, {"form": "B", "Os": {"neighbours_A": {"Mo": [2.69, 2.69, 2.69, 2.69, 2.76, 2.76, 2.77, 2.77, 3.12, 3.13, 3.13, 3.13, 3.19]}, "next_atom_beyond_those_A": 4.39, "Voronoi_volume_A3": 15.9, "from_the_nearest_Mo_site_A": 0.05, "Bader_charge_e": -1.28}, "emptiest_Mo_site_before_it_was_emptied": {"neighbours_A": {"Mo": [2.73, 2.73, 2.73, 2.73, 2.73, 2.73, 2.73, 2.73, 3.15, 3.15, 3.15, 3.15, 3.15, 3.15]}, "next_atom_beyond_those_A": 4.46, "Voronoi_volume_A3": 15.6}, "nearest_atom_to_that_site_now_A": 2.7, "Os_to_that_A": 3.1, "over_the_lowest_form_eV": {"r²SCAN": 0.09}}], "lowest_form_over_the_lowest_state_of_Os_here_eV": {"r²SCAN": 2.7, "PBEsol": 2.64, "RPBE": 2.43}, "main_hops": [{"hop": 1, "between_forms": ["A", "A"], "atoms_that_move_A": [["Os", 2.76]], "Os_at_the_top": {"neighbours_A": {"Mo": [2.65, 2.65, 2.65, 2.65, 2.65, 2.65]}, "next_atom_beyond_those_A": 3.35, "Voronoi_volume_A3": 18.9, "Bader_charge_e": -0.92}, "top_over_its_two_ends_eV": {"r²SCAN": [1.43, 1.43]}, "top_over_the_lowest_form_eV": {"r²SCAN": 1.43}}], "lowest_route_in_any_direction": {"hops_in_a_repeat": 5, "repeat_A": 2.74, "highest_hop": 1, "migration_barrier_eV": {"r²SCAN": 1.43, "PBEsol": 1.27, "RPBE": 1.2}}}, {"defect": "Os as an interstitial, or on a site beside an interstitial Mo atom", "not_calculated": "The learned potential put this defect's forms, and any routes that it found, over 1 eV above another's."}], "at_the_interface": [{"defect": "Os on a site", "searched": {"PET-MAD": {"starts": 44, "forms": 28}, "r²SCAN": {"forms": 11}}, "forms": [{"form": "A", "Os": {"height_A": -1.15, "neighbours_A": {"Ti": [2.68, 2.88, 3.06], "Mo": [2.7, 2.71, 2.74, 2.74, 2.76, 2.76, 3.07, 3.13, 3.13, 3.14]}, "next_atom_beyond_those_A": 3.78, "Voronoi_volume_A3": 15.9, "from_the_nearest_Mo_site_A": 0.03, "Bader_charge_e": -1.62}, "over_the_lowest_form_eV": {"r²SCAN": 0.0}}, {"form": "B", "Os": {"height_A": -1.16, "neighbours_A": {"Mo": [2.69, 2.72, 2.73, 2.73, 2.77, 2.77, 3.12, 3.12, 3.14, 3.17], "Ti": [2.71, 2.9, 3.11]}, "next_atom_beyond_those_A": 3.73, "Voronoi_volume_A3": 16.1, "from_the_nearest_Mo_site_A": 0.03, "Bader_charge_e": -1.58}, "over_the_lowest_form_eV": {"r²SCAN": 0.03}}], "lowest_form_over_the_lowest_state_of_Os_here_eV": {"r²SCAN": 0.0, "PBEsol": 0.0, "RPBE": 0.0}}, {"defect": "Os in place of Mo, with one Mo vacancy", "searched": {"PET-MAD": {"starts": 312, "forms": 283, "paths": 408}, "r²SCAN": {"forms": 40, "paths": 24, "further_tops_looked_at": 19}}, "forms": [{"form": "A", "Os": {"height_A": -1.13, "neighbours_A": {"Ti": [2.63, 2.75], "Mo": [2.7, 2.71, 2.71, 2.71, 2.77]}, "next_atom_beyond_those_A": 3.13, "Voronoi_volume_A3": 17.1, "from_the_nearest_Mo_site_A": 0.07, "Bader_charge_e": -1.56}, "emptiest_Mo_site_before_it_was_emptied": {"height_A": -1.21, "neighbours_A": {"Mo": [2.68, 2.68, 2.69, 2.71, 2.74, 2.75, 3.12, 3.14, 3.19, 3.22], "Ti": [2.73, 3.05, 3.12]}, "next_atom_beyond_those_A": 3.61, "Voronoi_volume_A3": 16.2}, "nearest_atom_to_that_site_now_A": 2.57, "Os_to_that_A": 2.8, "over_the_lowest_form_eV": {"r²SCAN": 0.0}}, {"form": "B", "Os": {"height_A": -1.12, "neighbours_A": {"Ti": [2.67, 2.69], "Mo": [2.71, 2.71, 2.72, 2.73, 2.77]}, "next_atom_beyond_those_A": 3.12, "Voronoi_volume_A3": 17.2, "from_the_nearest_Mo_site_A": 0.1, "Bader_charge_e": -1.55}, "emptiest_Mo_site_before_it_was_emptied": {"height_A": -1.2, "neighbours_A": {"Mo": [2.66, 2.69, 2.71, 2.71, 2.73, 2.75, 3.13, 3.14, 3.15, 3.22], "Ti": [2.72, 3.0, 3.15]}, "next_atom_beyond_those_A": 3.6, "Voronoi_volume_A3": 16.1}, "nearest_atom_to_that_site_now_A": 2.55, "Os_to_that_A": 2.78, "over_the_lowest_form_eV": {"r²SCAN": 0.03}}, {"form": "C", "Os": {"height_A": -1.15, "neighbours_A": {"Ti": [2.61, 2.83, 3.14], "Mo": [2.69, 2.69, 2.7, 2.71, 2.75, 3.12, 3.12, 3.14, 3.16]}, "next_atom_beyond_those_A": 3.66, "Voronoi_volume_A3": 16.9, "from_the_nearest_Mo_site_A": 0.07, "Bader_charge_e": -1.56}, "emptiest_Mo_site_before_it_was_emptied": {"height_A": -1.19, "neighbours_A": {"Mo": [2.68, 2.7, 2.72, 2.73, 2.74, 2.76, 3.12, 3.15, 3.2, 3.22], "Ti": [2.74, 2.94, 3.27]}, "next_atom_beyond_those_A": 3.61, "Voronoi_volume_A3": 16.4}, "nearest_atom_to_that_site_now_A": 2.55, "Os_to_that_A": 2.81, "over_the_lowest_form_eV": {"r²SCAN": 0.04}}, {"form": "D", "Os": {"height_A": -1.12, "neighbours_A": {"Ti": [2.64, 2.79, 3.26], "Mo": [2.68, 2.69, 2.7, 2.73, 2.78, 3.04, 3.11, 3.15, 3.17]}, "next_atom_beyond_those_A": 3.55, "Voronoi_volume_A3": 17.3, "from_the_nearest_Mo_site_A": 0.08, "Bader_charge_e": -1.55}, "emptiest_Mo_site_before_it_was_emptied": {"height_A": -1.18, "neighbours_A": {"Mo": [2.67, 2.71, 2.72, 2.72, 2.74, 2.76, 3.12, 3.13, 3.16, 3.19], "Ti": [2.71, 2.9, 3.24]}, "next_atom_beyond_those_A": 3.59, "Voronoi_volume_A3": 16.1}, "nearest_atom_to_that_site_now_A": 2.61, "Os_to_that_A": 2.8, "over_the_lowest_form_eV": {"r²SCAN": 0.2}}, {"form": "E", "Os": {"height_A": -1.23, "neighbours_A": {"Mo": [2.64, 2.66, 2.69, 2.7, 2.7, 2.72, 3.08, 3.17, 3.22], "Ti": [2.7, 3.04, 3.14]}, "next_atom_beyond_those_A": 3.61, "Voronoi_volume_A3": 16.1, "from_the_nearest_Mo_site_A": 0.03, "Bader_charge_e": -1.57}, "emptiest_Mo_site_before_it_was_emptied": {"height_A": -3.43, "neighbours_A": {"Mo": [2.7, 2.71, 2.72, 2.72, 2.73, 2.73, 2.74, 2.78, 3.13, 3.13, 3.14, 3.15, 3.16, 3.16]}, "next_atom_beyond_those_A": 4.43, "Voronoi_volume_A3": 15.6}, "nearest_atom_to_that_site_now_A": 2.68, "Os_to_that_A": 3.12, "over_the_lowest_form_eV": {"r²SCAN": 0.23}}, {"form": "F", "Os": {"height_A": -1.15, "neighbours_A": {"Ti": [2.66, 2.88, 3.15], "Mo": [2.67, 2.68, 2.7, 2.72, 2.74, 3.12, 3.13, 3.13, 3.16]}, "next_atom_beyond_those_A": 3.55, "Voronoi_volume_A3": 17.4, "from_the_nearest_Mo_site_A": 0.08, "Bader_charge_e": -1.51}, "emptiest_Mo_site_before_it_was_emptied": {"height_A": -1.17, "neighbours_A": {"Mo": [2.68, 2.71, 2.72, 2.74, 2.75, 2.76, 3.09, 3.13, 3.15, 3.17], "Ti": [2.71, 2.83, 3.32]}, "next_atom_beyond_those_A": 3.59, "Voronoi_volume_A3": 16.0}, "nearest_atom_to_that_site_now_A": 2.62, "Os_to_that_A": 2.67, "over_the_lowest_form_eV": {"r²SCAN": 0.29}}, {"form": "G", "Os": {"height_A": -1.19, "neighbours_A": {"Ti": [2.6, 2.99, 3.1], "Mo": [2.66, 2.66, 2.67, 2.69, 2.71, 3.1, 3.11, 3.15, 3.19]}, "next_atom_beyond_those_A": 3.55, "Voronoi_volume_A3": 16.9, "from_the_nearest_Mo_site_A": 0.05, "Bader_charge_e": -1.51}, "emptiest_Mo_site_before_it_was_emptied": {"height_A": -1.17, "neighbours_A": {"Mo": [2.71, 2.72, 2.72, 2.74, 2.75, 2.78], "Ti": [2.79, 2.84]}, "next_atom_beyond_those_A": 3.14, "Voronoi_volume_A3": 16.5}, "nearest_atom_to_that_site_now_A": 2.64, "Os_to_that_A": 2.79, "over_the_lowest_form_eV": {"r²SCAN": 0.32}}], "lowest_form_over_the_lowest_state_of_Os_here_eV": {"r²SCAN": 2.66, "PBEsol": 2.66, "RPBE": 2.41}, "main_hops": [{"hop": 1, "between_forms": ["D", "F"], "atoms_that_move_A": [["Os", 2.73]], "Os_at_the_top": {"height_A": -1.0, "neighbours_A": {"Mo": [2.57, 2.74, 2.75, 2.78], "Ti": [2.65, 2.77, 2.79]}, "next_atom_beyond_those_A": 3.26, "Voronoi_volume_A3": 19.0, "Bader_charge_e": -1.47}, "top_over_its_two_ends_eV": {"r²SCAN": [1.13, 1.04]}, "top_over_the_lowest_form_eV": {"r²SCAN": 1.33}}, {"hop": 2, "between_forms": ["G", "one that isn't listed"], "atoms_that_move_A": [["Mo", 2.64]], "Mo_at_the_top": {"height_A": -1.14, "neighbours_A": {"Mo": [2.64, 2.69, 2.74], "Os": [2.72], "Ti": [2.73, 2.74]}, "next_atom_beyond_those_A": 3.23, "Voronoi_volume_A3": 19.9, "Bader_charge_e": -0.24}, "top_over_the_lowest_form_eV": {"r²SCAN": 1.34}}, {"hop": 3, "between_forms": ["one that isn't listed", "one that isn't listed"], "atoms_that_move_A": [["Mo", 1.47]], "Mo_at_the_top": {"height_A": -1.9, "neighbours_A": {"Mo": [2.61, 2.66, 2.69, 2.8, 2.8, 3.07, 3.12], "Os": [2.61], "Ti": [3.16]}, "next_atom_beyond_those_A": 3.63, "Voronoi_volume_A3": 19.2, "Bader_charge_e": 0.11}, "top_over_the_lowest_form_eV": {"r²SCAN": 1.35}}, {"hop": 4, "between_forms": ["E", "G"], "atoms_that_move_A": [["Mo", 2.7]], "Mo_at_the_top": {"height_A": -2.59, "neighbours_A": {"Mo": [2.63, 2.66, 2.67, 2.68, 2.82, 3.1, 3.14, 3.2], "Os": [2.67]}, "next_atom_beyond_those_A": 3.46, "Voronoi_volume_A3": 19.1, "Bader_charge_e": 0.24}, "top_over_its_two_ends_eV": {"r²SCAN": [1.17, 1.08]}, "top_over_the_lowest_form_eV": {"r²SCAN": 1.4}}], "lowest_route_along_[-111]": {"hops_in_a_repeat": 22, "repeat_A": {"[-111]": 7.28, "[1-12]": 2.57}, "highest_hop": 4, "migration_barrier_eV": {"r²SCAN": 1.4, "PBEsol": 1.28, "RPBE": 1.24}}, "lowest_route_along_[1-12]": {"hops_in_a_repeat": 22, "repeat_A": {"[-111]": 7.28, "[1-12]": 2.57}, "highest_hop": 4, "migration_barrier_eV": {"r²SCAN": 1.4, "PBEsol": 1.28, "RPBE": 1.24}}}, {"defect": "Os as an interstitial, or on a site beside an interstitial Mo atom", "searched": {"PET-MAD": {"starts": 336, "forms": 134, "paths": 691}, "r²SCAN": {"forms": 40, "paths": 19, "further_tops_looked_at": 20}}, "forms": [{"form": "A", "Os": {"height_A": -0.59, "neighbours_A": {"Mo": [2.32, 2.34, 2.46, 2.52], "Ti": [2.44, 2.45]}, "next_atom_beyond_those_A": 2.81, "Voronoi_volume_A3": 13.2, "from_the_nearest_Mo_site_A": 1.64, "Bader_charge_e": -1.74}, "over_the_lowest_form_eV": {"r²SCAN": 0.0}}, {"form": "B", "Os": {"height_A": -0.93, "neighbours_A": {"Mo": [2.27, 2.34]}, "next_atom_beyond_those_A": 2.58, "Voronoi_volume_A3": 14.5, "from_the_nearest_Mo_site_A": 1.11, "Bader_charge_e": -1.56}, "Mo_atom_farthest_off_a_site": {"height_A": -1.21, "neighbours_A": {"Os": [2.27], "Mo": [2.32, 2.53, 2.59]}, "next_atom_beyond_those_A": 2.85, "Voronoi_volume_A3": 14.8, "from_the_nearest_Mo_site_A": 1.17}, "Os_to_that_A": 2.27, "host_atoms_well_off_their_sites": 1, "over_the_lowest_form_eV": {"r²SCAN": 0.04}}, {"form": "C", "Os": {"height_A": -0.91, "neighbours_A": {"Mo": [2.28, 2.33]}, "next_atom_beyond_those_A": 2.58, "Voronoi_volume_A3": 14.6, "from_the_nearest_Mo_site_A": 1.13, "Bader_charge_e": -1.54}, "Mo_atom_farthest_off_a_site": {"height_A": -1.19, "neighbours_A": {"Os": [2.28], "Mo": [2.34, 2.55, 2.62, 2.85, 2.86], "Ti": [2.84]}, "next_atom_beyond_those_A": 2.95, "Voronoi_volume_A3": 14.8, "from_the_nearest_Mo_site_A": 1.17}, "Os_to_that_A": 2.28, "host_atoms_well_off_their_sites": 1, "over_the_lowest_form_eV": {"r²SCAN": 0.05}}, {"form": "D", "Os": {"height_A": -1.0, "neighbours_A": {"Mo": [2.36, 2.47, 2.5, 2.58], "Ti": [2.58]}, "next_atom_beyond_those_A": 2.86, "Voronoi_volume_A3": 14.8, "from_the_nearest_Mo_site_A": 0.73, "Bader_charge_e": -1.52}, "Mo_atom_farthest_off_a_site": {"height_A": -0.98, "neighbours_A": {"Mo": [2.28, 2.34, 2.63, 2.73, 2.82, 2.85], "Ti": [2.67, 2.74]}, "next_atom_beyond_those_A": 3.24, "Voronoi_volume_A3": 14.9, "from_the_nearest_Mo_site_A": 1.3}, "Os_to_that_A": 3.96, "host_atoms_well_off_their_sites": 3, "over_the_lowest_form_eV": {"r²SCAN": 0.16}}, {"form": "E", "Os": {"height_A": -1.01, "neighbours_A": {"Mo": [2.31, 2.44, 2.53, 2.7, 2.83, 2.95], "Ti": [2.55, 2.92]}, "next_atom_beyond_those_A": 3.04, "Voronoi_volume_A3": 14.8, "from_the_nearest_Mo_site_A": 0.72, "Bader_charge_e": -1.51}, "Mo_atom_farthest_off_a_site": {"height_A": -1.17, "neighbours_A": {"Mo": [2.27, 2.52, 2.59], "Os": [2.31]}, "next_atom_beyond_those_A": 2.85, "Voronoi_volume_A3": 14.7, "from_the_nearest_Mo_site_A": 1.23}, "Os_to_that_A": 2.31, "host_atoms_well_off_their_sites": 2, "over_the_lowest_form_eV": {"r²SCAN": 0.19}}, {"form": "F", "Os": {"height_A": -0.62, "neighbours_A": {"Mo": [2.32, 2.39, 2.4, 2.56, 2.81], "Ti": [2.42, 2.52]}, "next_atom_beyond_those_A": 3.01, "Voronoi_volume_A3": 13.5, "from_the_nearest_Mo_site_A": 1.3, "Bader_charge_e": -1.68}, "host_atoms_well_off_their_sites": 1, "over_the_lowest_form_eV": {"r²SCAN": 0.4}}], "lowest_form_over_the_lowest_state_of_Os_here_eV": {"r²SCAN": 4.33, "PBEsol": 4.39, "RPBE": 4.05}, "main_hops": [{"hop": 1, "between_forms": ["F", "D"], "atoms_that_move_A": [["Mo", 1.42], ["Os", 1.37], ["Mo", 1.13], ["Mo", 0.88]], "Os_at_the_top": {"height_A": -1.02, "neighbours_A": {"Mo": [2.37, 2.38, 2.48, 2.67, 2.73, 2.91], "Ti": [2.62, 2.87]}, "next_atom_beyond_those_A": 3.03, "Voronoi_volume_A3": 14.5, "Bader_charge_e": -1.47}, "top_over_its_two_ends_eV": {"r²SCAN": [0.3, 0.55]}, "top_over_the_lowest_form_eV": {"r²SCAN": 0.7}}, {"hop": 2, "between_forms": ["one that isn't listed", "one that isn't listed"], "atoms_that_move_A": [["Mo", 1.25], ["Mo", 1.17]], "Mo_at_the_top": {"height_A": -0.95, "neighbours_A": {"Mo": [2.29, 2.33, 2.4, 2.62, 2.87], "Ti": [2.6, 2.85]}, "next_atom_beyond_those_A": 3.01, "Voronoi_volume_A3": 14.4, "Bader_charge_e": -0.64}, "top_over_the_lowest_form_eV": {"r²SCAN": 0.95}}, {"hop": 3, "between_forms": ["one that isn't listed", "one that isn't listed"], "atoms_that_move_A": [["Mo", 2.1], ["Mo", 1.85], ["Mo", 1.72], ["Mo", 1.57]], "Mo_at_the_top": {"height_A": -1.05, "neighbours_A": {"Mo": [2.26, 2.39, 2.43, 2.58, 2.6], "Ti": [2.8, 2.86]}, "next_atom_beyond_those_A": 2.99, "Voronoi_volume_A3": 14.6, "Bader_charge_e": -0.51}, "top_over_the_lowest_form_eV": {"r²SCAN": 0.95}}, {"hop": 4, "between_forms": ["E", "E"], "atoms_that_move_A": [["Mo", 2.52], ["Mo", 2.42], ["Mo", 2.36], ["Mo", 2.27]], "Mo_at_the_top": {"height_A": -0.8, "neighbours_A": {"Mo": [2.27, 2.37, 2.4, 2.66], "Ti": [2.57, 2.61], "Os": [2.62]}, "next_atom_beyond_those_A": 3.05, "Voronoi_volume_A3": 13.7, "Bader_charge_e": -0.68}, "top_over_its_two_ends_eV": {"r²SCAN": [0.81, 0.81]}, "top_over_the_lowest_form_eV": {"r²SCAN": 1.0}}], "lowest_route_along_[-111]": {"highest_hop": 4, "migration_barrier_eV": {"r²SCAN": 1.0, "PBEsol": 0.9, "RPBE": 0.97}}, "lowest_route_along_[1-12]": {"highest_hop": 4, "migration_barrier_eV": {"r²SCAN": 1.0, "PBEsol": 0.9, "RPBE": 0.97}}}], "result": {"in the perfect crystal": {"carried_in_r²SCAN_by": "Os in place of Mo, with one Mo vacancy", "activation_energy_eV": {"r²SCAN": 4.14, "PBEsol": 3.91, "RPBE": 3.63}}, "along [-111]": {"carried_in_r²SCAN_by": "Os in place of Mo, with one Mo vacancy", "activation_energy_eV": {"r²SCAN": 4.06, "PBEsol": 3.94, "RPBE": 3.65}}, "along [1-12]": {"carried_in_r²SCAN_by": "Os in place of Mo, with one Mo vacancy", "activation_energy_eV": {"r²SCAN": 4.06, "PBEsol": 3.94, "RPBE": 3.65}}, "segregation_energy_eV_negative_if_bound": {"r²SCAN": -0.69, "PBEsol": -0.64, "RPBE": -0.63}, "easiest_top_over_the_lowest_state_in_the_perfect_crystal_eV": {"r²SCAN": 3.38, "PBEsol": 3.3, "RPBE": 3.02}, "easiest_direction_less_the_perfect_crystal_eV": {"r²SCAN": -0.07, "PBEsol": 0.03, "RPBE": 0.02}, "agreement": "In r²SCAN the activation energy is lower along the interface. In PBEsol and RPBE the difference is within 0.05 eV of zero. They span 0.10 eV, or 143% of the largest.", "with_the_segregation_energy_counted": {"about": "That difference plus the segregation energy is the change in the activation energy of the flux of Os, while it's dilute and in equilibrium with the perfect crystal. A strongly bound one soon fills its sites, and then gains less.", "easiest_direction_less_the_perfect_crystal_eV": {"r²SCAN": -0.76, "PBEsol": -0.61, "RPBE": -0.61}, "agreement": "The methods agree on the sign. In r²SCAN, PBEsol and RPBE that flux has a lower activation energy along the interface. They span 0.15 eV, or 20% of the largest."}, "log10_rates": {"about": "The common logarithm of (kT/h) exp(−E/kT), per second, with that activation energy as E. The prefactor is assumed, and entropies and correlation are left out, so it may be off by a few powers of ten.", "at_100_C": {"easiest direction": {"r²SCAN": -41.9, "PBEsol": -40.3, "RPBE": -36.4, "spread": 5.5}, "perfect crystal": {"r²SCAN": -43.0, "PBEsol": -39.9, "RPBE": -36.1, "spread": 6.9}}, "at_400_C": {"easiest direction": {"r²SCAN": -17.2, "PBEsol": -16.4, "RPBE": -14.2, "spread": 3.0}, "perfect crystal": {"r²SCAN": -17.8, "PBEsol": -16.1, "RPBE": -14.0, "spread": 3.8}}}}, "structures": {"of": "Os in place of Mo, with one Mo vacancy, at the interface, relaxed in r²SCAN", "cell_A": [[7.2762, 2.5725, 0.0], [-1.819, 12.8626, 0.0], [1.4082, 1.3979, 23.1221]], "interface_at_z_A": 11.56, "symbols": "N N N N N N N N N N N N N Ti Ti Ti Ti Ti Ti Ti Ti Ti Ti Ti Ti Ti Mo Mo Mo Mo Mo Mo Mo Mo Mo Mo Mo Mo Mo Mo Ti Ti Ti Ti Ti Ti Ti Ti Ti Ti Ti Ti Ti N N N N N N N N N N N N N Ti Ti Ti Ti Ti Ti Ti Ti Ti Ti Ti Ti Ti N N N N N N N N N N N N N Ti Ti Ti Ti Ti Ti Ti Ti Ti Ti Ti Ti Ti Mo Mo Mo Mo Mo Mo Mo Mo Mo Mo Mo Mo Mo Mo Mo Mo Mo Mo Mo Mo Mo Mo Mo Mo Mo Mo Mo Mo Mo Mo Mo Mo Mo Mo Mo Mo Mo Mo Mo Mo Mo Mo Mo Mo Mo Mo Mo Mo Mo Mo Mo Mo Mo Mo Mo Mo Mo Mo Mo Mo Mo Mo Mo Mo Mo Mo Mo Mo Os", "lowest_form_A": [[0.02, 13.75, 18.85], [1.5, 11.16, 18.86], [6.19, 3.46, 18.85], [5.85, 13.73, 18.86], [7.36, 11.15, 18.87], [1.68, 6.02, 18.86], [2.94, 13.74, 18.85], [4.42, 11.15, 18.86], [5.99, 8.58, 18.86], [7.6, 6.03, 18.85], [3.03, 8.58, 18.87], [4.64, 6.02, 18.85], [3.26, 3.46, 18.85], [1.85, 2.61, 20.04], [1.47, 12.88, 20.05], [6.18, 5.19, 20.03], [5.85, 15.46, 20.05], [-0.0, 10.3, 20.05], [1.55, 7.74, 20.03], [4.77, 2.6, 20.05], [4.37, 12.88, 20.05], [5.86, 10.31, 20.04], [7.5, 7.76, 20.02], [2.92, 10.3, 20.05], [4.52, 7.74, 20.02], [3.21, 5.19, 20.02], [-0.44, 14.19, 22.39], [3.23, 3.9, 22.43], [2.43, 6.52, 22.39], [1.53, 9.12, 22.4], [0.56, 11.66, 22.37], [5.93, 3.9, 22.41], [5.13, 6.5, 22.4], [4.26, 9.12, 22.4], [3.32, 11.68, 22.38], [2.31, 14.2, 22.38], [7.82, 6.48, 22.42], [6.98, 9.1, 22.39], [6.07, 11.69, 22.39], [5.07, 14.22, 22.37], [4.4, 12.89, 12.78], [6.0, 10.32, 12.75], [1.4, 12.89, 12.72], [3.01, 10.29, 12.57], [4.66, 7.76, 12.72], [6.18, 5.18, 12.72], [0.04, 10.3, 12.75], [1.7, 7.75, 12.76], [3.27, 5.17, 12.72], [4.7, 2.59, 12.72], [0.34, 5.18, 12.73], [1.8, 2.6, 12.72], [5.79, 15.46, 12.74], [2.94, 12.03, 13.85], [4.52, 9.48, 13.88], [0.01, 12.03, 13.93], [1.59, 9.48, 13.89], [3.18, 6.91, 13.9], [4.7, 4.32, 13.92], [5.9, 12.03, 13.93], [0.22, 6.9, 13.91], [1.77, 4.33, 13.92], [3.25, 1.74, 13.92], [6.12, 6.91, 13.9], [7.61, 4.32, 13.93], [4.36, 14.6, 13.94], [2.91, 13.74, 15.12], [4.44, 11.18, 15.1], [-0.02, 13.75, 15.12], [1.53, 11.18, 15.1], [3.09, 8.62, 15.11], [4.64, 6.05, 15.12], [5.86, 13.74, 15.14], [0.14, 8.61, 15.13], [1.7, 6.05, 15.13], [3.22, 3.46, 15.12], [6.04, 8.62, 15.12], [7.57, 6.04, 15.12], [6.15, 3.46, 15.13], [1.48, 12.88, 16.39], [3.01, 10.32, 16.38], [5.83, 15.46, 16.39], [0.07, 10.32, 16.39], [1.63, 7.75, 16.38], [3.2, 5.17, 16.38], [4.41, 12.88, 16.39], [5.95, 10.32, 16.38], [7.53, 7.75, 16.38], [1.79, 2.6, 16.38], [4.58, 7.75, 16.38], [6.13, 5.18, 16.38], [4.72, 2.6, 16.39], [1.47, 14.6, 17.65], [2.98, 12.02, 17.64], [7.63, 4.32, 17.65], [0.05, 12.02, 17.65], [1.56, 9.44, 17.64], [3.12, 6.88, 17.64], [4.4, 14.6, 17.65], [5.9, 12.01, 17.64], [7.45, 9.44, 17.64], [1.75, 4.31, 17.64], [4.5, 9.44, 17.63], [6.07, 6.88, 17.64], [4.69, 4.32, 17.65], [4.6, 14.1, 1.48], [0.95, 1.24, 1.5], [0.05, 3.82, 1.53], [6.44, 8.96, 1.5], [5.52, 11.54, 1.47], [1.86, 14.1, 1.49], [2.78, 3.81, 1.53], [1.9, 6.39, 1.51], [0.98, 8.97, 1.48], [0.05, 11.54, 1.47], [5.5, 3.81, 1.51], [4.61, 6.39, 1.53], [3.71, 8.97, 1.49], [2.78, 11.54, 1.47], [3.7, 12.81, 3.72], [5.51, 15.39, 3.72], [6.43, 5.1, 3.74], [5.51, 7.67, 3.73], [4.61, 10.25, 3.72], [0.96, 12.81, 3.72], [1.88, 2.52, 3.74], [0.97, 5.1, 3.74], [0.06, 7.67, 3.72], [-0.85, 10.24, 3.72], [4.61, 2.52, 3.74], [3.7, 5.1, 3.74], [2.78, 7.68, 3.73], [1.88, 10.25, 3.72], [2.79, 11.52, 5.96], [4.61, 14.09, 5.97], [5.52, 3.8, 5.98], [4.6, 6.38, 5.97], [3.7, 8.96, 5.96], [0.06, 11.52, 5.97], [0.98, 1.23, 5.98], [0.05, 3.81, 5.97], [6.42, 8.97, 5.97], [5.52, 11.53, 5.94], [1.88, 14.1, 5.97], [2.79, 3.81, 5.98], [1.87, 6.38, 5.96], [0.97, 8.96, 5.97], [1.89, 10.23, 8.2], [3.73, 12.81, 8.18], [4.63, 2.51, 8.22], [3.69, 5.09, 8.21], [2.76, 7.67, 8.18], [-0.84, 10.24, 8.18], [5.54, 15.38, 8.2], [6.42, 5.09, 8.21], [5.49, 7.67, 8.19], [4.56, 10.25, 8.2], [1.02, 12.79, 8.21], [1.89, 2.52, 8.2], [0.95, 5.09, 8.2], [0.03, 7.67, 8.17], [0.92, 8.96, 10.4], [1.99, 14.09, 10.38], [2.78, 3.8, 10.41], [1.81, 6.35, 10.39], [5.43, 11.54, 10.38], [4.71, 14.11, 10.41], [5.55, 3.81, 10.42], [4.53, 6.35, 10.38], [0.18, 11.57, 10.38], [1.04, 1.24, 10.41], [7.29, 6.36, 10.4], [6.34, 8.94, 10.39], [3.64, 8.9, 10.43]], "top_of_the_easiest_route_A": [[0.02, 13.75, 18.85], [1.5, 11.16, 18.86], [6.19, 3.46, 18.85], [5.85, 13.73, 18.86], [7.36, 11.15, 18.87], [1.68, 6.02, 18.86], [2.94, 13.74, 18.85], [4.42, 11.15, 18.86], [5.99, 8.58, 18.86], [7.6, 6.03, 18.85], [3.03, 8.58, 18.87], [4.64, 6.02, 18.85], [3.26, 3.46, 18.85], [1.85, 2.61, 20.04], [1.47, 12.88, 20.05], [6.18, 5.19, 20.03], [5.85, 15.46, 20.05], [-0.0, 10.3, 20.05], [1.55, 7.74, 20.03], [4.77, 2.6, 20.05], [4.37, 12.88, 20.05], [5.86, 10.31, 20.04], [7.5, 7.76, 20.02], [2.92, 10.3, 20.05], [4.52, 7.74, 20.02], [3.21, 5.19, 20.02], [-0.44, 14.19, 22.39], [3.23, 3.9, 22.43], [2.43, 6.52, 22.39], [1.53, 9.12, 22.4], [0.56, 11.66, 22.37], [5.93, 3.9, 22.41], [5.13, 6.5, 22.4], [4.26, 9.12, 22.4], [3.32, 11.68, 22.38], [2.31, 14.2, 22.38], [7.82, 6.48, 22.42], [6.98, 9.1, 22.39], [6.07, 11.69, 22.39], [5.07, 14.22, 22.37], [4.35, 12.88, 12.74], [5.99, 10.32, 12.79], [1.42, 12.88, 12.72], [2.95, 10.33, 12.63], [4.64, 7.75, 12.69], [6.18, 5.18, 12.71], [0.0, 10.31, 12.76], [1.63, 7.74, 12.76], [3.26, 5.19, 12.72], [4.7, 2.6, 12.72], [0.32, 5.18, 12.73], [1.81, 2.61, 12.72], [5.79, 15.46, 12.73], [2.93, 12.01, 13.91], [4.5, 9.48, 13.85], [0.0, 12.03, 13.93], [1.55, 9.47, 13.92], [3.15, 6.92, 13.89], [4.69, 4.33, 13.91], [5.87, 12.04, 13.95], [0.19, 6.9, 13.93], [1.76, 4.34, 13.91], [3.25, 1.74, 13.92], [6.09, 6.92, 13.89], [7.6, 4.33, 13.92], [4.35, 14.6, 13.93], [2.9, 13.75, 15.12], [4.43, 11.16, 15.11], [-0.03, 13.75, 15.12], [1.5, 11.17, 15.11], [3.07, 8.62, 15.1], [4.63, 6.05, 15.12], [5.83, 13.74, 15.13], [0.11, 8.61, 15.14], [1.68, 6.05, 15.13], [3.21, 3.47, 15.12], [6.01, 8.62, 15.11], [7.56, 6.05, 15.12], [6.14, 3.46, 15.12], [1.47, 12.88, 16.39], [3.0, 10.31, 16.38], [5.82, 15.46, 16.39], [0.06, 10.32, 16.4], [1.62, 7.75, 16.38], [3.19, 5.18, 16.38], [4.4, 12.88, 16.39], [5.94, 10.31, 16.39], [7.52, 7.75, 16.38], [1.78, 2.6, 16.38], [4.56, 7.75, 16.37], [6.12, 5.18, 16.38], [4.71, 2.6, 16.38], [1.47, 14.6, 17.65], [2.97, 12.02, 17.65], [7.63, 4.32, 17.65], [0.05, 12.02, 17.65], [1.56, 9.44, 17.64], [3.12, 6.88, 17.64], [4.39, 14.6, 17.65], [5.9, 12.01, 17.65], [7.44, 9.44, 17.64], [1.75, 4.31, 17.64], [4.5, 9.44, 17.64], [6.07, 6.88, 17.64], [4.69, 4.32, 17.65], [4.62, 14.11, 1.49], [0.97, 1.24, 1.5], [0.07, 3.82, 1.53], [6.46, 8.97, 1.5], [5.54, 11.55, 1.48], [1.88, 14.1, 1.49], [2.79, 3.82, 1.52], [1.91, 6.4, 1.52], [0.99, 8.98, 1.49], [0.07, 11.54, 1.48], [5.52, 3.82, 1.51], [4.63, 6.4, 1.53], [3.73, 8.98, 1.49], [2.8, 11.55, 1.48], [3.73, 12.82, 3.72], [5.54, 15.39, 3.73], [6.46, 5.1, 3.74], [5.54, 7.68, 3.73], [4.64, 10.25, 3.72], [1.0, 12.81, 3.73], [1.91, 2.53, 3.73], [0.99, 5.12, 3.74], [0.08, 7.68, 3.73], [-0.82, 10.24, 3.72], [4.64, 2.53, 3.73], [3.73, 5.11, 3.74], [2.82, 7.69, 3.73], [1.91, 10.25, 3.72], [2.86, 11.53, 5.99], [4.67, 14.1, 5.97], [5.57, 3.82, 5.98], [4.65, 6.38, 5.95], [3.73, 8.98, 5.97], [0.1, 11.54, 5.96], [1.02, 1.25, 5.98], [0.12, 3.82, 5.96], [6.44, 8.99, 6.0], [5.55, 11.52, 5.98], [1.93, 14.11, 5.97], [2.84, 3.82, 5.97], [1.92, 6.4, 5.96], [0.99, 8.96, 5.94], [1.92, 10.27, 8.13], [3.79, 12.83, 8.18], [4.68, 2.53, 8.2], [3.74, 5.11, 8.2], [2.85, 7.68, 8.13], [-0.77, 10.23, 8.2], [5.6, 15.4, 8.21], [6.48, 5.1, 8.2], [5.57, 7.63, 8.14], [1.05, 12.83, 8.2], [1.94, 2.54, 8.2], [1.01, 5.1, 8.18], [0.12, 7.7, 8.19], [1.33, 9.05, 10.36], [2.02, 14.16, 10.41], [2.82, 3.83, 10.41], [1.9, 6.38, 10.38], [5.75, 11.64, 10.44], [4.77, 14.15, 10.41], [5.58, 3.84, 10.41], [4.59, 6.44, 10.34], [4.38, 9.89, 8.97], [0.28, 11.58, 10.4], [1.07, 1.26, 10.42], [7.34, 6.39, 10.39], [6.49, 9.04, 10.38], [2.95, 11.66, 10.38]]}, "notes_on_the_results": {"doubts": ["For Os as an interstitial, or on a site beside an interstitial Mo atom, at the interface: its highest hop along [-111] moves 4 atoms at once, by 9.6 Å in all, in a cell only 7.7 Å wide, so its barrier may depend on that width.", "For Os as an interstitial, or on a site beside an interstitial Mo atom, at the interface: its highest hop along [1-12] moves 4 atoms at once, by 9.6 Å in all, in a cell only 7.7 Å wide, so its barrier may depend on that width."]}, "run_times": ["search for forms and paths on the learned potential PET-MAD, 28 runs (127 to 176 atoms): 1 to 3,437 s each on 8 vCPUs (AMD EPYC 9755).", "search for forms and paths on the learned potential PET-MAD, 2 runs (174 to 176 atoms): 2,475 to 13,716 s each on 16 vCPUs (AMD EPYC 9755).", "force constants on the learned potential PET-MAD, from which DFT's optimiser starts, 33 runs (174 to 176 atoms): 70 to 424 s each on 8 vCPUs (AMD EPYC 9755).", "r²SCAN relaxations of forms, paths and saddles in the DFT code, 36 runs (174 to 176 atoms): 13 to 357 s each on one H100.", "r²SCAN single point, with a search for lower electronic states, in the DFT code, 28 runs (127 to 176 atoms): 33 to 68 s each on one H100.", "PBEsol stresses of the perfect crystal, for its lattice, in the DFT code (1 atoms): 5 s on 16 vCPUs (AMD EPYC).", "PBEsol single point, with a search for lower electronic states, in the DFT code, 13 runs (127 to 176 atoms): 28 to 42 s each on one H100.", "RPBE stresses of the perfect crystal, for its lattice, in the DFT code (1 atoms): 4 s on 16 vCPUs (AMD EPYC).", "RPBE single point, with a search for lower electronic states, in the DFT code, 13 runs (127 to 176 atoms): 18 to 43 s each on one H100.", "r²SCAN single point, with a search for lower electronic states, in the DFT code (175 atoms): 49 s on one H200.", "PBEsol single point, with a search for lower electronic states, in the DFT code (175 atoms): 27 s on one H200.", "RPBE single point, with a search for lower electronic states, in the DFT code (175 atoms): 27 s on one H200.", "r²SCAN relaxations of forms, paths and saddles in the DFT code, 5 runs (127 to 128 atoms): 540 to 1,206 s each on 8 vCPUs (AMD EPYC 9755).", "PBEsol single point, with a search for lower electronic states, in the DFT code (128 atoms): 217 s on 16 vCPUs (AMD EPYC).", "RPBE single point, with a search for lower electronic states, in the DFT code (128 atoms): 160 s on 16 vCPUs (AMD EPYC)."]}